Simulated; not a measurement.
{"formula": "BaGd2CuO5", "space_group": "Pnma", "property": "relaxed structure and ground state", "method": {"name": "PBEsol", "program": "dft", "in_general": "The crystal is relaxed with density functional theory in a plane-wave PAW code, using PBEsol, a GGA functional, with spin. DFT starts from a learned potential's guess (PET-MAD or PET-OMat) where that lies near the starting structure, and from the starting structure too where the guess goes far. A few collinear magnetic orders are tried wherever a moment survives, and the relaxation keeps the starting symmetry unless such an order lowers it. All this is at 0 K, for perfectly ordered crystals, without zero-point energy, spin–orbit coupling, a Hubbard U or long-range dispersion forces."}, "structure": {"cell": {"a": 12.187, "b": 5.676, "c": 7.177}, "sites": [["Ba", "4c", 0.0944, 0.25, 0.0689], ["Gd", "4c", 0.2118, 0.25, 0.6136], ["Gd", "4c", 0.4255, 0.25, 0.896], ["Cu", "4c", 0.3395, 0.25, 0.284], ["O", "4c", 0.4011, 0.25, 0.5779], ["O", "8d", 0.0665, 0.5093, 0.6682], ["O", "8d", 0.2273, 0.0065, 0.3517]], "relaxed_in": "PBEsol", "starting_structure": "a calculated one from the Materials Project", "before_relaxation": {"space_group": "Pnma", "cell": {"a": 12.377, "b": 5.767, "c": 7.337}, "sites": [["Ba", "4c", 0.0938, 0.25, 0.0722], ["Gd", "4c", 0.2124, 0.25, 0.6149], ["Gd", "4c", 0.4259, 0.25, 0.8962], ["Cu", "4c", 0.339, 0.25, 0.2835], ["O", "4c", 0.4001, 0.25, 0.5825], ["O", "8d", 0.0673, 0.5079, 0.6662], ["O", "8d", 0.2276, 0.0059, 0.3545]]}}, "values": {"volume_Å3_per_atom": 13.79, "density_g_per_cm3": 7.97, "formation_energy_eV_per_atom": -2.73, "band_gap_eV": 0.76, "least_direct_gap_eV": 0.78, "magnetic_order": "antiferromagnetic", "net_spin_moment_μB_per_formula_unit": 0.0, "largest_atomic_spin_moment_μB": 6.78}, "notes_on_the_results": {"notes": ["Relaxed BaGd₂CuO₅: space group Pnma, 36 atoms in the primitive cell, 13.79 Å³ per atom, 7.97 g/cm³", "Neighbours: Ba has 11 O at 2.58 to 3.25 Å. Gd1 has 7 O (1 at 2.32, 4 at 2.34 and 2 at 2.36 Å). Gd2 has 7 O (1 at 2.30, 2 at 2.31 and 4 at 2.39 Å) and 1 Cu at 2.98 Å. Cu has 5 O (2 at 1.97, 2 at 2.00 and 1 at 2.24 Å) and 2 Gd at 2.83 and 2.98 Å [CuO₅ square pyramid]. O1 has 1 Cu at 2.24 Å, 2 Gd at 2.30 and 2.32 Å and 3 Ba (1 at 2.58 and 2 at 2.84 Å). O2 and O3 have 1 Cu at 1.97 to 2.00 Å, 3 Gd at 2.31 to 2.39 Å and 2 Ba at 2.94 to 3.25 Å. The shortest Ba–Cu distance is 3.28 Å, Gd–Gd 3.30 Å, Ba–Gd 3.57 Å and Ba–Ba 3.79 Å.", "Formation energy: −2.730 eV per atom, from bcc Ba (space group Im-3m), hcp Gd (space group P6_3/mmc, antiferromagnetic in PBEsol, unlike the real metal), fcc Cu (space group Fm-3m) and O₂ molecules.", "Magnetism: antiferromagnetic, with no net moment. Cu spins are opposed in half of the Cu–Cu pairs at 5.07 Å and in all at 5.68 Å. Gd spins are opposed in all of the Gd1–Gd2 pairs at 3.30 Å and in none at 3.49 Å. The spins form alternating (011) layers, 1.3 to 1.6 Å apart. The moments within atomic spheres, whose radii are about 0.4 of each atom's shortest bond and so grow with it, are Gd1 ±6.78, Gd2 ±6.77, Cu ±0.52, O2 ±0.09, O3 ±0.09 μB.", "This is the lowest state found from 63 collinear starts. On the structure relaxed from parallel spins, rougher runs with fewer k-points give the states these energies in meV per Gd or Cu atom, by the share of pairs that are opposed: this order (half of Cu–Cu at 5.07 Å, half at 5.74 Å, all at 7.18 Å and all of Cu–Gd1 at 2.83 Å), −19.9; half of Cu–Cu at 5.07 Å, half at 5.74 Å, none at 7.18 Å and all of Cu–Gd1 at 2.83 Å, −19.5; half of Cu–Cu at 5.07 Å, half at 5.74 Å, none at 7.18 Å and none of Cu–Gd1 at 2.83 Å, −18.4; all of Cu–Cu at 5.07 Å, none at 5.74 Å, none at 7.18 Å and none of Cu–Gd1 at 2.83 Å, −17.5; Cu opposed to Gd (none of Cu–Cu at 5.07 Å, none at 5.74 Å, none at 7.18 Å and all of Cu–Gd1 at 2.83 Å), −15.0; parallel, 0. With the full k-points, and relaxed only where that promised a gain, this state lies 19.9 meV per Gd or Cu atom below parallel spins. Relaxing this order promised next to no gain, so its structure is the one to which the parallel start relaxed. In the rougher runs, another order has nearly this one's energy, and a gap in PBEsol that is about 0.5 eV narrower. The list leaves out further states, from −18.3 up. In the list, the state at 0 is a metal.", "Band gap (PBEsol): 0.76 eV, indirect. The least direct gap is 0.78 eV. That is in the zone of the magnetic cell, which is twice as large as the crystal's primitive cell and folds its bands."]}, "run_times": {"this_calculation": ["The learned potential PET-OMat, first guess at the structure, which DFT may not use (36 atoms): 17 s on 4 vCPUs (AMD EPYC).", "PBEsol single point (36 atoms, 16 k-points, spin-polarised): 44 s on 4 vCPUs (Intel Xeon).", "PBEsol single point, 70 runs (spin-polarised): from 13 s (36 atoms, 40 k-points, light settings) to 2.0 min (36 atoms, 216 k-points) on 16 vCPUs, summing to 53 min.", "PBEsol relaxation, 3 runs (36 atoms, spin-polarised): from 30 s (40 k-points, 5 steps) to 3.2 min (216 k-points, 5 steps) on 16 vCPUs (AMD EPYC), summing to 6.0 min.", "PBEsol single point with band energies, 2 runs (72 atoms, 108 k-points, spin-polarised): 2.9 min (bands at 55 k-points) and 3.9 min (bands at 47 k-points) on 16 vCPUs (AMD EPYC).", "Together these used 18 vCPU-hours."]}}